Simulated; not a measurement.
{"material": "Cu(111) on VC(110) (rock salt structure)", "family": "metal films on conducting carbides and nitrides", "design": {"metal": "Cu(111)", "substrate": "VC(110)"}, "interface": "Cu(111) on VC(110) (rock salt structure)", "metal_structure": "fcc", "model": "A clean film on a clean face, at 0 K. It is strained to a common cell with at least six of its atoms to a layer, and never to a smaller one or a multiple of that, even where the two lattices match, so it usually meets the face at many different sites. The work of adhesion is the work to part them, or twice the metal's surface energy if that is less. The contact angle follows from it by the Young–Dupré equation.", "method": "r²SCAN+rVV10 with PAW at 450 eV, in the DFT code. The learned potential PET-MAD searched for the face's reconstruction and the film's placing, and DFT relaxed the lowest that it found, with the ceramic's lower half held and the film's outer layers rigid. There is no dipole correction. The ceramic's surface energy is that of the lowest reconstruction that PET-MAD found in short searches of the face's smallest cell and of larger ones, by r²SCAN+rVV10, with its own PAW datasets and a smooth cutoff centred on 390 eV. It was relaxed on the slab's top, and the underside's share was taken off, so that the value is for a slab with it on both faces. A longer search might lower it. The metal's surface energy is for the film's own strain, by r²SCAN+rVV10, with its own PAW datasets and a smooth cutoff centred on 450 eV. The crystal was strained in the plane as the film is, and its planes' spacing was relaxed. A slab of eight such planes, with one cell in the plane and so no room to reconstruct, was relaxed along its normal, and counted from that crystal. Left free, its planes had moved sideways by under 0.5 Å. With no strain that method gives 1.87 J/m², against 1.85 at 450 eV in the DFT code. Each material's crystal, the ceramic's surface energy and an insulator's band edges were calculated once beforehand, and aren't among this design's timed runs. The crystals and edges are from the DFT code.", "check_against_measurements": {"summary": "The work of adhesion was compared with published wetting, mostly read at second hand (Samsonov 1980, Xiao 1996, Nicholas 1998, Frage 2002, and others). Nearly all is of liquid drops, whose works were divided by 0.78, the median ratio of the liquids' measured tensions to the calculated surface energies. Only six pairs on these crystals were scored, too few for a verdict. Changes between Ag, Cu, Co and Ni on TiN were 0.89 J/m² off, against 1.68 for predicting none. The one change of substrate was 2.7 J/m² off, against a single doubtful angle for Co on ZrN, so the least change is supported only for a change of metal. On TiN and TiC, Ag, Cu, Co and Sn came out 0.5 to 1.2 J/m² too high. Pairs that reacted in the laboratory or were disputed were left out, though some are allowed here, such as Co on TiC. The angle was not scored, and the height is unchecked. Those six are all on the rock salt structure. Two that were found later, Cu on Mo₂C and Ag on Ti₂SnC, were missed by 0.1 and 0.2 J/m². The second was calculated to wet fully, so its value is just twice silver's surface energy. The other structures are unchecked, as are films of Sb, Bi and compounds.", "properties": {"work of adhesion": {"bar": "missed, with an error in a change of 1.30 J/m² where at most 0.45 was allowed, on 4 independent changes where 8 were needed", "least_change_taken_as_resolved": "1.5 J/m²"}}}, "caution": "Some of these results are doubtful; see the notes after them.", "work_of_adhesion_J_per_m2": null, "work_to_part_J_per_m2": null, "work_to_part_before_sides_relax_J_per_m2": null, "work_to_part_by_PET_MAD_J_per_m2": null, "given_back_as_sides_relax_J_per_m2": null, "contact_angle_degrees": null, "metal_surface_energy_J_per_m2": 1.83, "ceramic_surface_energy_mean_of_both_faces_J_per_m2": 3.3, "first_layer_above_highest_ceramic_atom_angstrom": 1.85, "first_layer_to_nearest_ceramic_atom": {"Cu–C": {"least_angstrom": 1.92, "mean_angstrom": 2.36, "film_atoms": 12, "film_atoms_near_the_least": 7, "near_means_within_angstrom": 0.35}, "Cu–V": {"least_angstrom": 2.47, "mean_angstrom": 2.63, "film_atoms": 12, "film_atoms_near_the_least": 11, "near_means_within_angstrom": 0.35}}, "in_the_top_angstrom_of_a_cell_of_the_bare_face": "1 C and 1 V, for the reconstruction under the film", "area_angstrom2": 60.5, "film_principal_strains": [-0.0315, -0.0511], "angle_as_laid_between_film_shortest_in_plane_bond_and_face_shortest_repeat_degrees": 25.2, "k_mesh": [4, 3, 1], "structure_relaxed_by_PET_MAD": {"cell_angstrom": [[-5.852, 4.138, 0.0], [-2.926, -8.277, 0.0], [0.0, 0.0, 26.739]], "elements": ["C", "C", "C", "C", "C", "V", "V", "V", "V", "V", "C", "C", "C", "C", "C", "V", "V", "V", "V", "V", "C", "C", "C", "C", "C", "V", "V", "V", "V", "V", "C", "C", "C", "C", "C", "V", "V", "V", "V", "V", "C", "C", "C", "C", "C", "V", "V", "V", "V", "V", "C", "C", "C", "C", "C", "V", "V", "V", "V", "V", "Cu", "Cu", "Cu", "Cu", "Cu", "Cu", "Cu", "Cu", "Cu", "Cu", "Cu", "Cu", "Cu", "Cu", "Cu", "Cu", "Cu", "Cu", "Cu", "Cu", "Cu", "Cu", "Cu", "Cu", "Cu", "Cu", "Cu", "Cu", "Cu", "Cu", "Cu", "Cu", "Cu", "Cu", "Cu", "Cu", "Cu", "Cu", "Cu", "Cu", "Cu", "Cu", "Cu", "Cu", "Cu", "Cu", "Cu", "Cu"], "positions_angstrom": [[-5.851, -2.066, 5.5], [-5.851, 2.072, 5.5], [-2.925, -2.066, 5.5], [-5.851, -6.204, 5.5], [-2.925, -6.204, 5.5], [-5.851, -4.138, 5.727], [-5.851, 0.001, 5.727], [-2.925, -4.138, 5.727], [-2.925, 0.001, 5.727], [-8.777, -4.138, 5.727], [-4.389, -4.137, 6.979], [-4.389, 0.001, 6.979], [-7.315, 0.001, 6.979], [-1.462, 0.001, 6.979], [-7.315, -4.137, 6.979], [-4.388, -2.068, 6.954], [-4.388, 2.07, 6.954], [-1.462, -2.068, 6.954], [-4.388, -6.206, 6.954], [-7.314, -2.068, 6.954], [-5.852, -2.069, 8.469], [-5.852, 2.069, 8.469], [-2.926, -2.069, 8.469], [-2.926, 2.069, 8.469], [-2.926, -6.208, 8.469], [-5.852, -4.138, 8.469], [-5.852, 0.0, 8.469], [-2.926, -4.138, 8.469], [-2.926, 0.0, 8.469], [0.0, 0.0, 8.469], [-4.39, -4.137, 9.948], [-4.391, -0.001, 9.92], [-1.477, -4.144, 9.925], [-1.45, 0.003, 9.924], [-7.317, -4.141, 9.948], [-4.393, -2.074, 9.928], [-4.39, 2.075, 9.928], [-1.464, -2.07, 9.914], [-4.39, -6.199, 9.925], [-7.318, -2.076, 9.929], [-5.852, -2.076, 11.434], [-5.854, 2.065, 11.399], [-2.93, -2.07, 11.4], [-5.859, -6.207, 11.432], [-2.928, -6.21, 11.428], [-5.858, -4.141, 11.473], [-5.879, -0.007, 11.407], [-2.939, -4.138, 11.429], [-2.91, 0.003, 11.404], [-8.777, -4.142, 11.425], [-4.404, -4.159, 13.002], [-4.39, -0.004, 12.863], [-7.214, -0.015, 12.978], [-1.572, 0.011, 12.969], [-7.309, -4.126, 13.004], [-4.375, -2.022, 12.704], [-4.412, 2.018, 12.704], [-1.466, -2.069, 12.659], [-4.396, -6.201, 12.695], [-7.316, -2.079, 12.702], [-6.336, 1.414, 14.958], [-8.314, 2.725, 14.952], [-8.648, 0.353, 14.245], [-8.787, -2.071, 15.047], [-5.995, 3.789, 14.242], [-10.252, 4.136, 14.815], [-10.52, 1.706, 15.135], [-10.729, -0.699, 14.896], [-8.023, 5.109, 14.883], [-6.632, -0.979, 14.894], [-12.692, 0.696, 14.893], [-9.981, 6.571, 15.137], [-5.56, 2.484, 17.094], [-7.487, 3.853, 17.023], [-7.755, 1.429, 17.012], [-7.993, -0.954, 17.068], [-8.243, -3.401, 17.035], [-9.438, 5.224, 17.064], [-9.681, 2.847, 17.092], [-9.929, 0.404, 17.089], [-10.196, -2.006, 17.059], [-11.639, 4.212, 17.034], [-11.918, 1.809, 17.08], [-12.115, -0.588, 17.107], [-4.755, 3.619, 19.183], [-6.706, 4.999, 19.183], [-6.95, 2.585, 19.183], [-7.194, 0.171, 19.183], [-7.437, -2.243, 19.183], [-8.657, 6.378, 19.183], [-8.9, 3.964, 19.183], [-9.144, 1.55, 19.183], [-9.388, -0.864, 19.183], [-10.851, 5.344, 19.183], [-11.095, 2.93, 19.183], [-11.339, 0.516, 19.183], [-6.381, 1.32, 21.239], [-8.332, 2.7, 21.239], [-8.575, 0.286, 21.239], [-8.819, -2.128, 21.239], [-6.137, 3.734, 21.239], [-10.282, 4.079, 21.239], [-10.526, 1.665, 21.239], [-10.77, -0.749, 21.239], [-8.088, 5.114, 21.239], [-6.624, -1.094, 21.239], [-12.721, 0.631, 21.239], [-10.038, 6.493, 21.239]]}, "structure_relaxed_by_DFT": {"cell_angstrom": [[-5.852, 4.138, 0.0], [-2.926, -8.277, 0.0], [0.0, 0.0, 26.739]], "elements": ["C", "C", "C", "C", "C", "V", "V", "V", "V", "V", "C", "C", "C", "C", "C", "V", "V", "V", "V", "V", "C", "C", "C", "C", "C", "V", "V", "V", "V", "V", "C", "C", "C", "C", "C", "V", "V", "V", "V", "V", "C", "C", "C", "C", "C", "V", "V", "V", "V", "V", "C", "C", "C", "C", "C", "V", "V", "V", "V", "V", "Cu", "Cu", "Cu", "Cu", "Cu", "Cu", "Cu", "Cu", "Cu", "Cu", "Cu", "Cu", "Cu", "Cu", "Cu", "Cu", "Cu", "Cu", "Cu", "Cu", "Cu", "Cu", "Cu", "Cu", "Cu", "Cu", "Cu", "Cu", "Cu", "Cu", "Cu", "Cu", "Cu", "Cu", "Cu", "Cu", "Cu", "Cu", "Cu", "Cu", "Cu", "Cu", "Cu", "Cu", "Cu", "Cu", "Cu", "Cu"], "positions_angstrom": [[-5.851, -2.066, 5.5], [-5.851, 2.072, 5.5], [-2.925, -2.066, 5.5], [-5.851, -6.204, 5.5], [-2.925, -6.204, 5.5], [-5.851, -4.138, 5.727], [-5.851, 0.001, 5.727], [-2.925, -4.138, 5.727], [-2.925, 0.001, 5.727], [-8.777, -4.138, 5.727], [-4.389, -4.137, 6.979], [-4.389, 0.001, 6.979], [-7.315, 0.001, 6.979], [-1.462, 0.001, 6.979], [-7.315, -4.137, 6.979], [-4.388, -2.068, 6.954], [-4.388, 2.07, 6.954], [-1.462, -2.068, 6.954], [-4.388, -6.206, 6.954], [-7.314, -2.068, 6.954], [-5.852, -2.069, 8.469], [-5.852, 2.069, 8.469], [-2.926, -2.069, 8.469], [-2.926, 2.069, 8.469], [-2.926, -6.208, 8.469], [-5.852, -4.138, 8.469], [-5.852, 0.0, 8.469], [-2.926, -4.138, 8.469], [-2.926, 0.0, 8.469], [0.0, 0.0, 8.469], [-4.392, -4.138, 9.929], [-4.39, -0.001, 9.912], [-1.472, -4.142, 9.916], [-1.455, 0.002, 9.916], [-7.315, -4.141, 9.929], [-4.389, -2.071, 9.917], [-4.39, 2.066, 9.919], [-1.464, -2.071, 9.907], [-4.383, -6.211, 9.919], [-7.325, -2.069, 9.921], [-5.848, -2.074, 11.408], [-5.851, 2.066, 11.386], [-2.93, -2.067, 11.383], [-5.859, -6.202, 11.407], [-2.928, -6.208, 11.399], [-5.853, -4.137, 11.426], [-5.863, -0.006, 11.383], [-2.937, -4.134, 11.406], [-2.919, 0.008, 11.382], [-8.768, -4.144, 11.408], [-4.386, -4.162, 12.978], [-4.389, -0.002, 12.869], [-7.225, -0.008, 12.961], [-1.559, 0.01, 12.96], [-7.325, -4.117, 12.976], [-4.372, -2.027, 12.686], [-4.409, 2.027, 12.69], [-1.465, -2.07, 12.646], [-4.387, -6.2, 12.672], [-7.322, -2.076, 12.676], [-6.335, 1.423, 14.958], [-8.318, 2.718, 14.948], [-8.64, 0.363, 14.26], [-8.79, -2.072, 14.999], [-6.005, 3.775, 14.264], [-10.252, 4.136, 14.794], [-10.522, 1.716, 15.111], [-10.73, -0.695, 14.859], [-8.014, 5.111, 14.86], [-6.643, -0.977, 14.871], [-12.692, 0.692, 14.853], [-9.982, 6.561, 15.117], [-5.55, 2.49, 17.072], [-7.472, 3.859, 16.986], [-7.748, 1.43, 17.007], [-7.984, -0.951, 17.026], [-8.231, -3.398, 16.996], [-9.428, 5.225, 17.034], [-9.674, 2.852, 17.062], [-9.919, 0.403, 17.042], [-10.186, -2.001, 17.027], [-11.627, 4.213, 17.003], [-11.911, 1.81, 17.05], [-12.105, -0.582, 17.063], [-4.752, 3.617, 19.142], [-6.702, 4.996, 19.142], [-6.946, 2.582, 19.142], [-7.19, 0.168, 19.142], [-7.434, -2.246, 19.142], [-8.653, 6.376, 19.142], [-8.897, 3.962, 19.142], [-9.141, 1.548, 19.142], [-9.385, -0.866, 19.142], [-10.848, 5.341, 19.142], [-11.092, 2.927, 19.142], [-11.336, 0.513, 19.142], [-6.377, 1.318, 21.198], [-8.328, 2.698, 21.198], [-8.572, 0.284, 21.198], [-8.816, -2.13, 21.198], [-6.133, 3.732, 21.198], [-10.279, 4.077, 21.198], [-10.523, 1.663, 21.198], [-10.767, -0.751, 21.198], [-8.084, 5.112, 21.198], [-6.621, -1.096, 21.198], [-12.717, 0.628, 21.198], [-10.035, 6.491, 21.198]]}, "notes_on_the_results": {"warnings": ["The film wasn't laid on the reconstruction whose surface energy is given, but on a costlier one. On the lower one its height, its structure and any barrier could differ a good deal.", "To fit the cell, the film's area is reduced by over 5%. The metal's surface energy is that strained film's. The comparison with measurements used unstrained ones, so it doesn't test this one."], "why_null": "Values of work_of_adhesion_J_per_m2, work_to_part_J_per_m2, work_to_part_before_sides_relax_J_per_m2, work_to_part_by_PET_MAD_J_per_m2, given_back_as_sides_relax_J_per_m2 and contact_angle_degrees that aren't known to be sound are left out."}, "run_times": ["search of a film's placings with PET-MAD (108 atoms): 67 s on 16 vCPUs (AMD EPYC).", "r²SCAN+rVV10 relaxation of a slab, 5 runs (48 to 108 atoms): 29 to 284 s each on 16 vCPUs (AMD EPYC, Intel Xeon).", "r²SCAN+rVV10 relaxation of a metal's crystal and slab, 4 runs (8 atoms): 21 to 47 s each on 16 vCPUs (AMD EPYC, Intel Xeon)."]}